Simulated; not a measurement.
{"formula": "Na2Mn2S3", "space_group": "C2/c", "property": "band gap and magnetic moments under pressure", "method": {"name": "r²SCAN, from cells of slightly less and more volume with the shape and atoms relaxed, at 0 K", "program": "dft", "known_error": "In our tests of r²SCAN on nine mostly stiff crystals without moments, the gap's dE/d ln V was on average 1.0 eV from the measured one and its dE/dP 7 meV per GPa, though a soft crystal's error per GPa can be many times that, and those tests say nothing of a magnet's slopes."}, "notes": ["The remaining notes are on the crystal's structure and ground state.", "A non-collinear magnetic order, of which none was calculated, may be lower.", "r²SCAN can choose the wrong magnetic order, or give one to a crystal that really has none."], "caution": "The crystal's structure or ground state is in some doubt; see the notes after the results.", "values": {"gap_slope_with_pressure_meV_per_GPa": -62.7, "gap_slope_with_log_volume_eV": 2.38, "least_direct_gap_slope_with_log_volume_eV": 2.5, "log_moment_slope_with_log_volume": 0.18, "hydrostatic_bulk_modulus_GPa": 38.0}, "structure": {"cell": {"a": 14.79, "b": 13.172, "c": 6.804, "beta": 116.92}, "sites": [["Na", "4e", 0, 0.07, 0.25], ["Na", "4e", 0, 0.7824, 0.25], ["Na", "8f", 0.1002, 0.4144, 0.6293], ["Mn", "8f", 0.1878, 0.2386, 0.2627], ["Mn", "8f", 0.2121, 0.0758, 0.7937], ["S", "8f", 0.1129, 0.3841, 0.0494], ["S", "8f", 0.136, 0.2179, 0.5513], ["S", "8f", 0.1496, 0.0757, 0.0707]], "relaxed_in": "r²SCAN", "starting_structure": "a calculated one from the Materials Project"}, "ground_state": {"method": "r²SCAN", "program": "dft", "energy_above_hull_meV_per_atom": 0, "band_gap_eV": 2.48, "magnetic_order": "antiferromagnetic"}, "notes_on_the_results": {"notes": ["With 2% less and more volume (steps of 0.02 in ln V), and the shape and atoms relaxed, in the same magnetic order, the pressure changes by +0.79 and −0.73 GPa, which is a bulk modulus of 38.0 GPa. Each 1% of volume changes a by 0.46%, b by 0.13% and c by 0.42%, and the angles too.", "The r²SCAN gap changes by −49 meV when squeezed and by +46 meV when stretched, so dE/d ln V is 2.38 eV and dE/dP is −62.7 meV per GPa.", "The least direct gap changes by −51 meV when squeezed and by +49 meV when stretched, so its dE/d ln V is 2.50 eV and its dE/dP is −65.9 meV per GPa.", "The integral of the spin density's size, which is 1.32 μB per atom, changes by −0.37% when squeezed and by +0.36% when stretched, so d ln m/d ln V is 0.18.", "The remaining notes are on the crystal's structure and ground state.", "Without a U, the gap in r²SCAN of a compound with moments on an open d shell can be several times too narrow."]}, "run_times": {"this_property": ["r²SCAN relaxation in a fixed cell, 7 runs (56 atoms, 45 k-points, spin-polarised): from 41 s (1 step) to 98 s (4 steps) on 16 vCPUs (AMD EPYC), summing to 8.8 min.", "r²SCAN single point with band energies, 3 runs (56 atoms, 45 k-points, bands at 28 k-points, spin-polarised): 77 to 98 s each on 16 vCPUs (AMD EPYC), summing to 4.5 min.", "Together these used 3.6 vCPU-hours."]}}